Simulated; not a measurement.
{"formula": "Ba2PdGe", "space_group": "Amm2", "property": "plasma frequency and Fermi velocity", "method": {"name": "r²SCAN", "program": "The DFT code and BoltzTraP2 26.3.1", "known_error": "In our tests on 28 metals, its plasma frequencies missed the measured ones by 13% in the median and were mostly too high, most of all in the magnets Fe and FeSn, at 1.7 and 2.6 times the measured."}, "notes": ["BoltzTraP2 interpolated the bands from 682 irreducible k-points. The sums over the Fermi surface are at 300 K, without spin–orbit coupling. The plasma frequency is Drude's, unscreened. All electrons are taken to have one mean free path λ, which isn't calculated. Correlations that make electrons heavier are left out."], "caution": "The crystal's structure or ground state is in some doubt; see the notes after the results.", "structure": {"cell": {"a": 4.702, "b": 5.046, "c": 10.951}, "sites": [["Ba", "2a", 0, 0, 0], ["Ba", "2b", 0.5, 0, 0.2939], ["Pd", "2a", 0, 0, 0.6912], ["Ge", "2b", 0.5, 0, 0.604]], "relaxed_in": "r²SCAN", "starting_structure": "a calculated one from the Open Quantum Materials Database"}, "values": {"plasma_frequency_eV": 2.09, "rms_fermi_velocity_1e5_m_per_s": 3.76, "resistivity_times_mean_free_path_1e-16_ohm_m2": 46.8, "lowest_plasma_frequency_eV": 1.13, "highest_plasma_frequency_eV": 2.97, "resistivity_times_mean_free_path_along_best_axis_1e-16_ohm_m2": 27.3, "resistivity_times_mean_free_path_along_worst_axis_1e-16_ohm_m2": 112}, "ground_state": {"method": "r²SCAN", "program": "dft", "energy_above_hull_meV_per_atom": 43, "magnetic_order": "none"}, "notes_on_the_results": {"notes": ["The plasma frequency is 2.97 eV along a, 1.72 along b and 1.13 along c, with a root mean square of 2.09. On their own k-mesh, these sums have 0.38 states per eV and atom at the Fermi level.", "The resistivity times λ is 27.3 × 10⁻¹⁶ Ω m² along a, 53.9 along b and 112 along c, with a harmonic mean of 46.8.", "The remaining notes are on the crystal's structure and ground state.", "Another structure of this formula, one from Alexandria in space group R3m, lies 13 meV per atom below the crystal."]}, "run_times": {"this_property": ["r²SCAN single point with band energies, 4 runs (4 atoms, 360 k-points): from 23 s (bands at 115 k-points) to 40 s (bands at 320 k-points) on 4 vCPUs, summing to 2.0 min.", "r²SCAN single point with band energies (4 atoms, 360 k-points, bands at 682 k-points): 16 s on 16 vCPUs (AMD EPYC).", "BoltzTraP2, band interpolation and Boltzmann transport, 3 runs (4 atoms, 4 bands): from 3 s (115 irreducible k-points) to 5 s (682 irreducible k-points) on 4 vCPUs (AMD EPYC), summing to 11 s.", "Together these used 13 vCPU-minutes."]}}